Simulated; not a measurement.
{"material": "Cu₃Sn with Ag on 3 of 30 Cu sites and Bi on 1 of 10 Sn sites", "family": "alloyed compounds of solder joints and wire bonds", "design": {"compound": "Cu3Sn", "pad_additive": "Ag", "pad_percent": 10, "solder_additive": "Bi", "solder_percent": 10}, "formula": "Cu27Ag3Sn9Bi", "started_from": "a measured structure of the plain compound (Müller and Lidin, Acta Crystallographica B, 2014; Crystallography Open Database 2310774)", "space_group_of_that_start": "Cmcm", "method": "r²SCAN, at 0 K, with the cell and atoms relaxed and without spin–orbit coupling", "check_against_measurements": {"summary": "For plain compounds the change of volume passed its check against diffraction, where differences between two missed by 1.6 percentage points (root mean square, 106 crystals), or 2.1 for those of Fe and Co (19). So did an additive's effect on it in alloys without Fe or Co, missing by 0.8 in 10 series. The heat was compared with calorimetry on 52 crystals, and on 11 additions, whose effects it missed by 3.7 kJ for each mole of atoms, against a bar of 2.5, and the energy above rivals is unchecked.", "properties": {"change of volume": {"bar": "missed, with an error in an additive's effect of 1.01 percentage points in alloys with Fe or Co, the only ones that missed, against a bar of 1 and 1.7 for predicting no change", "least_change_taken_as_resolved": "2.2 percentage points"}, "heat of reaction": {"bar": "missed, with an error in a change of 11 kJ for each mole of atoms, against a bar of 8 and 27 for predicting no change", "least_change_taken_as_resolved": "11.1 kJ/mol of atoms"}}}, "warnings": "The compound is in the lowest of the ordered structures that were tried, which isn't always the one that is known, and it may form only when hot or under pressure. Most measured compounds of Cu, Ni, Fe and Co give out more heat than is calculated, so a positive heat needn't mean that one doesn't form. The rivals are the elements and a list of binary compounds, calculated in the same way, with no solid solutions or ternary compounds. Phonons aren't tested.", "volume_change_on_forming_from_the_solid_elements_percent": -8.34, "heat_of_formation_kJ_per_mole_of_atoms": 3.28, "energy_above_its_rivals_kJ_per_mole_of_atoms": 5.53, "rivals_lowest_mixture_by_shares_of_the_atoms": {"Cu": 0.45, "Ag": 0.075, "Bi": 0.025, "CuSn": 0.45}, "largest_move_of_an_atom_on_relaxing_angstrom": 0.54, "largest_strain_of_the_cells_shape_percent": 2.4, "passes_the_test_of_stability": true, "test_of_stability": "On relaxing, no atom moves by over 0.6 Å and the cell's shape strains by at most 12%. The crystal also lies at most 5 kJ for each mole of atoms above its rivals, or, if the compound without additives already lies above its own rivals, at most 5 kJ more than that.", "volume_cubic_angstrom_per_atom": 14.796, "density_g_per_cm3": 9.306, "structure_before_relaxing": {"cell_angstrom": [[5.5831, 0.0, 0.0], [0.0, 4.3826, 0.0], [-2.7916, 0.0, 24.1683]], "symbols": ["Cu", "Cu", "Ag", "Cu", "Cu", "Cu", "Cu", "Ag", "Cu", "Cu", "Cu", "Cu", "Cu", "Cu", "Cu", "Cu", "Cu", "Cu", "Ag", "Cu", "Cu", "Cu", "Cu", "Cu", "Cu", "Cu", "Cu", "Cu", "Cu", "Cu", "Sn", "Sn", "Sn", "Sn", "Sn", "Sn", "Sn", "Bi", "Sn", "Sn"], "fractional_positions": [[0.9691, 0.5, 0.9382], [0.0309, 0.0, 0.0618], [0.8696, 0.5, 0.7392], [0.1304, 0.0, 0.2608], [0.7692, 0.5, 0.5384], [0.2308, 0.0, 0.4616], [0.6692, 0.5, 0.3384], [0.3308, 0.0, 0.6616], [0.5686, 0.5, 0.1372], [0.4314, 0.0, 0.8628], [0.7775, 0.5, 0.032], [0.2225, 0.0, 0.968], [0.7455, 0.0, 0.968], [0.2545, 0.5, 0.032], [0.1693, 0.5, 0.8318], [0.8307, 0.0, 0.1682], [0.3375, 0.0, 0.1682], [0.6625, 0.5, 0.8318], [0.0683, 0.5, 0.6314], [0.9317, 0.0, 0.3686], [0.4369, 0.0, 0.3686], [0.5631, 0.5, 0.6314], [0.968, 0.5, 0.432], [0.032, 0.0, 0.568], [0.536, 0.0, 0.568], [0.464, 0.5, 0.432], [0.8673, 0.5, 0.2324], [0.1327, 0.0, 0.7676], [0.6349, 0.0, 0.7676], [0.3651, 0.5, 0.2324], [0.4662, 0.5, 0.9324], [0.5338, 0.0, 0.0676], [0.3662, 0.5, 0.7324], [0.6338, 0.0, 0.2676], [0.2661, 0.5, 0.5322], [0.7339, 0.0, 0.4678], [0.1663, 0.5, 0.3326], [0.8337, 0.0, 0.6674], [0.0668, 0.5, 0.1336], [0.9332, 0.0, 0.8664]]}, "structure_after_relaxing": {"cell_angstrom": [[5.6177, -0.0, 0.0039], [0.0, 4.2767, -0.0], [-2.7915, -0.0, 24.6321]], "symbols": ["Cu", "Cu", "Ag", "Cu", "Cu", "Cu", "Cu", "Ag", "Cu", "Cu", "Cu", "Cu", "Cu", "Cu", "Cu", "Cu", "Cu", "Cu", "Ag", "Cu", "Cu", "Cu", "Cu", "Cu", "Cu", "Cu", "Cu", "Cu", "Cu", "Cu", "Sn", "Sn", "Sn", "Sn", "Sn", "Sn", "Sn", "Bi", "Sn", "Sn"], "fractional_positions": [[0.97407, 0.5, 0.94842], [0.03246, 0.0, 0.06603], [0.88139, 0.5, 0.76123], [0.12727, -0.0, 0.25638], [0.7583, 0.5, 0.52168], [0.2197, 0.0, 0.44674], [0.66579, 0.5, 0.3334], [0.32943, 0.0, 0.65014], [0.56999, 0.5, 0.14021], [0.44099, 0.0, 0.87923], [0.78766, 0.5, 0.03827], [0.21862, 0.0, 0.97674], [0.75771, 0.0, 0.97673], [0.24967, 0.5, 0.03812], [0.19684, 0.5, 0.8483], [0.82825, -0.0, 0.16902], [0.33965, 0.0, 0.16894], [0.65132, 0.5, 0.84808], [0.043, 0.5, 0.6149], [0.92447, 0.0, 0.35953], [0.43101, 0.0, 0.35965], [0.56195, 0.5, 0.61264], [0.96467, 0.5, 0.42157], [0.02178, 0.0, 0.54747], [0.55387, -0.0, 0.55583], [0.45428, 0.5, 0.42089], [0.86488, 0.5, 0.22951], [0.17353, -0.0, 0.78827], [0.61715, 0.0, 0.78739], [0.36255, 0.5, 0.2292], [0.47296, 0.5, 0.94586], [0.5354, 0.0, 0.07187], [0.36971, 0.5, 0.73896], [0.63051, 0.0, 0.26405], [0.26939, 0.5, 0.51765], [0.72305, 0.0, 0.4541], [0.16176, 0.5, 0.32611], [0.82843, 0.0, 0.67342], [0.06754, 0.5, 0.13591], [0.93905, -0.0, 0.87755]]}, "additives_sites": "One ordered arrangement, the lowest that the learned potential PET-MAD found on relaxing candidates. It also gave the starting volume.", "run_times": ["search of arrangements with the learned potential PET-MAD (40 atoms): 233 s on 16 vCPUs (AMD EPYC).", "r²SCAN relaxation of the cell (40 atoms): 3,643 s on 16 vCPUs (Intel Xeon).", "r²SCAN relaxation of the cell (40 atoms): 1,937 s on 60 vCPUs (Intel Xeon).", "r²SCAN bands in the DFT code (40 atoms): 219 s on 60 vCPUs (Intel Xeon)."]}